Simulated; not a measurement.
{"formula": "AlVO4", "space_group": "I-4", "property": "electric field gradients and quadrupole couplings", "method": {"name": "r²SCAN", "program": "dft", "known_error": "In our tests on 74 crystals, 83 quadrupole couplings of various elements lay typically 10% from the measured ones, and within 25% four times in five, though small ones can be far off."}, "notes": ["The gradients are for atoms at rest. Vzz is the tensor's principal value of largest size. A coupling is the size of eQVzz/h, for the isotope's tabulated quadrupole moment Q (Stone, IAEA, INDC(NDS)-0833, 2021).", "The remaining notes are on the crystal's structure and ground state.", "In our tests on thirteen oxides of pentavalent V, the gap in r²SCAN was from 13% narrower than the measured one to 30% wider, and more often wider."], "caution": "The crystal's structure or ground state is in some doubt; see the notes after the results.", "values": {"sites": {"Al": {"Vzz_1e21_V_per_m2": 0.0}, "V": {"Vzz_1e21_V_per_m2": -0.127, "asymmetry": 0.0, "isotope": "51V", "quadrupole_coupling_size_MHz": 0.16, "highest_NQR_line_MHz": 0.034}, "O": {"Vzz_1e21_V_per_m2": 4.22, "asymmetry": 0.08, "isotope": "17O", "quadrupole_coupling_size_MHz": 2.61, "highest_NQR_line_MHz": 0.782}}}, "structure": {"cell": {"a": 5.547, "c": 7.937}, "sites": [["Al", "2a", 0, 0, 0], ["V", "2c", 0, 0.5, 0.25], ["O", "8g", 0.0438, 0.2536, 0.1267]], "relaxed_in": "r²SCAN", "starting_structure": "a calculated one from the Open Quantum Materials Database"}, "ground_state": {"method": "r²SCAN", "program": "dft", "energy_above_hull_meV_per_atom": 40, "magnetic_order": "none"}, "notes_on_the_results": {"notes": ["At Al, Vzz is under 0.005 in size, and is counted as zero.", "The remaining notes are on the crystal's structure and ground state.", "The crystal's relaxation moved far from the starting structure.", "The crystal lies 40 meV per atom above another structure of this formula, one from the Materials Project in space group P-1."]}, "run_times": {"this_property": ["r²SCAN single point with electric field gradients (6 atoms, 300 k-points): 7 s on 4 vCPUs (AMD EPYC)."]}}